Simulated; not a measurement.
{"formula": "Mn4Nb2O9", "space_group": "P-3c1", "property": "phonon spectrum", "method": {"name": "harmonic phonons by finite displacements in r²SCAN+U", "program": "The DFT code for the forces and phonopy 4.13 for the interpolation, with our own scripts for the force constants and sums", "known_error": "In our tests of r²SCAN on magnetic insulators, mostly with a U, the highest optical frequency at Γ, without any longitudinal shift, was typically 1% from the measured one and at worst 35% (17 crystals), and the entropy, which lacks the spins' part, up to 22% too low (4)."}, "notes": ["The force constants are from frozen waves at 4 distinct wavevectors, on a superlattice that is at least 10 Å across.", "The LO–TO splitting is from Born charges and ε∞ found by perturbation theory with PBEsol+U, on the crystal as relaxed in PBEsol+U, with a U of 3.9 eV on Mn, so the longitudinal modes and the highest frequency are less sure than the rest.", "The sums over the modes are given whether or not the crystal survives to each temperature, and leave out anharmonicity, thermal expansion and the spins' part.", "An instability between the calculated wavevectors could be missed, as could a weak one to a uniform strain.", "The Debye temperature is that of a Debye spectrum with the same mean frequency, and can lie far from the usual one, which rests on the sound waves.", "The dispersion's lines are in the reciprocal axes of the conventional cell, and run from Γ up to the wave that doubles the primitive cell. A point with * is interpolated, which is least sure for the lowest branches, and can make a real mode imaginary. At ζ = 0 the longitudinal modes have their shift for that direction.", "The remaining notes are on the crystal's structure and ground state.", "In our tests on oxides of divalent Mn or Ni, the gap in r²SCAN with a U was mostly too narrow, by up to 1.8 eV.", "r²SCAN+U can choose the wrong magnetic order, or give one to a crystal that really has none."], "values": {"has_imaginary_modes": false, "highest_frequency_cm-1": 757, "optical_frequencies_at_gamma_cm-1": [68, 68, 71, 71, 120, 123, 126, 126, 133, 137, 145, 145, 147, 161, 175, 175, 177, 177, 178, 178, 189, 189, 201, 201, 211, 211, 211, 225, 225, 235, 235, 238, 238, 240, 240, 258, 258, 264, 270, 270, 277, 296, 305, 305, 313, 327, 337, 337, 349, 349, 350, 355, 355, 356, 360, 360, 360, 362, 362, 395, 395, 407, 428, 428, 430, 430, 431, 538, 538, 538, 538, 543, 569, 569, 573, 573, 600, 600, 604, 604, 607, 607, 634, 706, 751, 752, 757], "frequencies_at_zone_boundary_cm-1": {"A": [34, 34, 34, 34, 75, 75, 103, 103, 103, 103, 125, 125, 145, 145, 161, 161, 161, 161, 170, 170, 186, 186, 186, 186, 205, 205, 209, 209, 209, 209, 226, 226, 226, 226, 241, 241, 241, 241, 262, 262, 262, 262, 287, 287, 320, 320, 322, 322, 322, 322, 351, 351, 353, 353, 353, 353, 360, 360, 361, 361, 361, 361, 400, 400, 429, 429, 429, 429, 436, 436, 538, 538, 538, 538, 571, 571, 571, 571, 602, 602, 602, 602, 607, 607, 634, 634, 747, 747, 755, 755], "M": [87, 89, 90, 99, 100, 102, 107, 113, 116, 118, 119, 121, 130, 135, 136, 140, 141, 161, 165, 172, 179, 188, 192, 192, 196, 198, 205, 205, 211, 213, 220, 221, 228, 230, 238, 241, 241, 249, 251, 257, 258, 266, 275, 279, 291, 296, 299, 301, 307, 310, 328, 328, 333, 343, 350, 356, 361, 367, 370, 376, 376, 380, 391, 403, 413, 424, 434, 437, 462, 465, 492, 497, 539, 544, 550, 552, 572, 573, 595, 606, 612, 620, 640, 644, 712, 713, 713, 730, 740, 741], "L": [91, 91, 99, 99, 102, 102, 107, 107, 112, 112, 120, 120, 134, 134, 140, 140, 150, 150, 168, 168, 180, 180, 190, 190, 202, 202, 205, 205, 214, 214, 220, 220, 231, 231, 239, 239, 245, 245, 249, 249, 268, 268, 278, 278, 287, 287, 302, 302, 304, 304, 331, 331, 344, 344, 350, 350, 366, 366, 372, 372, 378, 378, 394, 394, 421, 421, 436, 436, 464, 464, 494, 494, 541, 541, 553, 553, 571, 571, 601, 601, 616, 616, 641, 641, 713, 713, 722, 722, 741, 741]}, "dispersion_cm-1": {"(ζ, 0, 0)": {"ζ = 0": [0, 0, 0, 68, 68, 71, 71, 120, 123, 126, 126, 133, 137, 145, 147, 147, 161, 175, 175, 177, 178, 178, 180, 189, 189, 201, 201, 211, 211, 212, 225, 226, 235, 237, 237, 240, 240, 258, 258, 264, 265, 270, 271, 277, 296, 305, 305, 313, 327, 337, 341, 349, 349, 350, 355, 355, 356, 359, 360, 361, 362, 395, 395, 395, 407, 428, 430, 430, 431, 464, 538, 538, 539, 539, 543, 569, 569, 573, 600, 600, 604, 604, 607, 607, 634, 706, 727, 751, 752, 757], "ζ = 1/4*": [48, 59, 72, 88, 94, 96, 110, 114, 117, 121, 125, 132, 139, 144, 147, 151, 154, 156, 164, 171, 175, 178, 183, 185, 190, 199, 200, 205, 208, 215, 224, 224, 228, 231, 232, 244, 245, 250, 260, 263, 267, 270, 275, 287, 287, 296, 307, 307, 310, 312, 327, 337, 344, 347, 350, 355, 361, 364, 365, 371, 379, 386, 396, 405, 406, 419, 432, 433, 473, 475, 499, 504, 534, 534, 553, 553, 578, 581, 585, 596, 611, 614, 622, 628, 684, 710, 726, 740, 743, 752], "ζ = 1/2": [87, 89, 90, 99, 100, 102, 107, 113, 116, 118, 119, 121, 130, 135, 136, 140, 141, 161, 165, 172, 179, 188, 192, 192, 196, 198, 205, 205, 211, 213, 220, 221, 228, 230, 238, 241, 241, 249, 251, 257, 258, 266, 275, 279, 291, 296, 299, 301, 307, 310, 328, 328, 333, 343, 350, 356, 361, 367, 370, 376, 376, 380, 391, 403, 413, 424, 434, 437, 462, 465, 492, 497, 539, 544, 550, 552, 572, 573, 595, 606, 612, 620, 640, 644, 712, 713, 713, 730, 740, 741]}, "(ζ, ζ, 0)": {"ζ = 0": [0, 0, 0, 68, 68, 71, 71, 120, 123, 126, 126, 133, 137, 145, 147, 147, 161, 175, 175, 177, 178, 178, 180, 189, 189, 201, 201, 211, 211, 212, 225, 226, 235, 237, 237, 240, 240, 258, 258, 264, 265, 270, 271, 277, 296, 305, 305, 313, 327, 337, 341, 349, 349, 350, 355, 355, 356, 359, 360, 361, 362, 395, 395, 395, 407, 428, 430, 430, 431, 464, 538, 538, 539, 539, 543, 569, 569, 573, 600, 600, 604, 604, 607, 607, 634, 706, 727, 751, 752, 757], "ζ = 1/3*": [89, 89, 95, 99, 99, 110, 117, 117, 119, 119, 125, 127, 127, 132, 132, 133, 133, 136, 158, 158, 173, 173, 178, 196, 207, 207, 214, 214, 215, 219, 219, 224, 224, 227, 234, 234, 243, 255, 256, 256, 263, 263, 275, 276, 295, 295, 297, 301, 302, 314, 335, 335, 341, 347, 352, 352, 367, 367, 373, 374, 385, 385, 404, 404, 408, 408, 448, 448, 449, 449, 457, 473, 553, 553, 556, 556, 560, 567, 598, 598, 612, 612, 685, 685, 697, 697, 710, 718, 736, 743], "ζ = 1/2": [87, 89, 90, 99, 100, 102, 107, 113, 116, 118, 119, 121, 130, 135, 136, 140, 141, 161, 165, 172, 179, 188, 192, 192, 196, 198, 205, 205, 211, 213, 220, 221, 228, 230, 238, 241, 241, 249, 251, 257, 258, 266, 275, 279, 291, 296, 299, 301, 307, 310, 328, 328, 333, 343, 350, 356, 361, 367, 370, 376, 376, 380, 391, 403, 413, 424, 434, 437, 462, 465, 492, 497, 539, 544, 550, 552, 572, 573, 595, 606, 612, 620, 640, 644, 712, 713, 713, 730, 740, 741]}, "(0, 0, ζ)": {"ζ = 0": [0, 0, 0, 68, 68, 71, 71, 120, 123, 126, 126, 133, 143, 145, 145, 147, 161, 175, 175, 177, 177, 178, 178, 189, 189, 201, 201, 211, 211, 225, 225, 227, 235, 235, 237, 237, 240, 240, 258, 258, 270, 270, 277, 296, 305, 305, 313, 327, 337, 337, 349, 349, 349, 350, 355, 355, 359, 359, 360, 360, 362, 362, 395, 407, 428, 428, 430, 430, 431, 436, 538, 538, 539, 539, 569, 569, 573, 573, 600, 600, 604, 604, 607, 607, 629, 634, 743, 751, 752, 757], "ζ = 1/4*": [17, 17, 39, 52, 52, 87, 87, 107, 118, 118, 121, 130, 143, 147, 151, 151, 164, 170, 170, 174, 182, 182, 187, 188, 188, 204, 204, 211, 211, 221, 224, 224, 231, 231, 239, 239, 241, 241, 258, 258, 267, 267, 281, 294, 311, 311, 315, 325, 332, 332, 350, 351, 351, 351, 354, 354, 360, 360, 360, 360, 362, 362, 396, 404, 428, 428, 430, 430, 433, 436, 538, 538, 538, 538, 569, 569, 572, 572, 601, 601, 603, 603, 607, 607, 631, 634, 744, 749, 753, 757], "ζ = 1/2": [34, 34, 34, 34, 75, 75, 103, 103, 103, 103, 125, 125, 145, 145, 161, 161, 161, 161, 170, 170, 186, 186, 186, 186, 205, 205, 209, 209, 209, 209, 226, 226, 226, 226, 241, 241, 241, 241, 262, 262, 262, 262, 287, 287, 320, 320, 322, 322, 322, 322, 351, 351, 353, 353, 353, 353, 360, 360, 361, 361, 361, 361, 400, 400, 429, 429, 429, 429, 436, 436, 538, 538, 538, 538, 571, 571, 571, 571, 602, 602, 602, 602, 607, 607, 634, 634, 747, 747, 755, 755]}}, "density_of_states": {"bin_width_cm-1": 40, "percent_of_modes": [0, 2, 8, 9, 9, 11, 8, 8, 7, 8, 5, 3, 2, 5, 4, 4, 1, 3, 4]}, "mean_frequency_cm-1": 330, "mean_frequency_by_element_cm-1": {"Mn": 186, "Nb": 247, "O": 413}, "debye_temperature_of_the_mean_frequency_K": 634, "widest_gap_cm-1": 0, "zero_point_energy_meV_per_atom": 61.5, "vibrational_free_energy_meV_per_atom": {"50 K": 61, "100 K": 60, "200 K": 50, "298 K": 33, "600 K": -57, "1000 K": -233}, "vibrational_entropy_J_per_K_mol_atoms": {"50 K": 1.1, "100 K": 4.9, "200 K": 13.4, "298 K": 20.6, "600 K": 35.8, "1000 K": 48.1}, "isochoric_heat_capacity_J_per_K_mol_atoms": {"50 K": 2.8, "100 K": 8.5, "200 K": 16.1, "298 K": 19.8, "600 K": 23.4, "1000 K": 24.3}, "isochoric_specific_heat_at_298_K_J_per_g_K": 0.539, "mean_on_site_force_constant_N_per_m": {"Mn": 134, "Nb": 497, "O": 189}, "rms_displacement_along_one_axis_at_298_K_Å": {"Mn": 0.084, "Nb": 0.067, "O": 0.084}, "rms_displacement_along_one_axis_at_0_K_Å": {"Mn": 0.045, "Nb": 0.034, "O": 0.057}, "rms_displacement_by_axis_at_298_K_Å": {"Mn": {"c": 0.092, "perpendicular to c": 0.079}, "Nb": {"c": 0.062, "perpendicular to c": 0.069}, "O": {"c": 0.089, "perpendicular to c": 0.081}}}, "measured": ["Measured: highest zone-centre phonon 773 cm⁻¹ (polycrystal, 295 K, Raman)."], "structure": {"cell": {"a": 5.321, "c": 14.316}, "sites": [["Mn", "4d", "1/3", "2/3", 0.0182], ["Mn", "4d", "1/3", "2/3", 0.3022], ["Nb", "4c", 0, 0, 0.1423], ["O", "6f", 0.2782, 0, 0.25], ["O", "12g", 0.0271, 0.336, 0.9142]], "relaxed_in": "r²SCAN+U (U = 1.7 eV on Mn)", "starting_structure": "a measured one from the Crystallography Open Database"}, "ground_state": {"method": "r²SCAN+U", "program": "dft", "energy_above_hull_meV_per_atom": 0, "magnetic_order": "antiferromagnetic"}, "notes_on_the_results": {"notes": ["The optical frequencies at Γ are without the shift of the longitudinal modes, which takes none above the highest.", "The zone's boundary is listed only where a wave doubles the cell. The softest mode there has 40% of its kinetic energy on Mn, 34% on Nb and 25% on O, and moves the atoms mostly perpendicular to c.", "The spectrum has no gap wider than 6 cm⁻¹.", "The forces are those of its calculated antiferromagnetic order at 0 K."]}, "run_times": {"this_property": ["r²SCAN+U single point, 71 runs (spin-polarised): from 26 s (30 atoms, 72 k-points) to 3.7 min (60 atoms, 36 k-points) on 16 vCPUs (AMD EPYC), summing to 2.4 h.", "PBEsol+U single point (30 atoms, 36 k-points, spin-polarised): 23 s on 4 vCPUs (Intel Xeon).", "PBEsol+U single point (30 atoms, 144 k-points, spin-polarised): 42 s on 16 vCPUs (AMD EPYC).", "PBEsol+U relaxation (30 atoms, 36 k-points, spin-polarised, 6 steps): 25 s on 16 vCPUs (Intel Xeon).", "PBEsol+U single point with band energies, 2 runs (30 atoms, 144 k-points, spin-polarised): 24 s (bands at 4 k-points) and 43 s (bands at 48 k-points) on 16 vCPUs (AMD EPYC).", "PBEsol+U DFPT permittivity and Born charges with their ground state (30 atoms, 50 k-points, 72-point k-mesh for the field's response in a reduced basis, spin-polarised): 6.2 min on 16 vCPUs (AMD EPYC).", "phonopy, phonon spectrum and thermal properties from given force constants (30 atoms): 9 s on 4 vCPUs (AMD EPYC).", "phonopy, phonon density of states from given force constants (30 atoms): 5 s on 4 vCPUs (AMD EPYC).", "phonopy, phonon dispersion from given force constants (30 atoms): 2 s on 4 vCPUs (AMD EPYC).", "Together these used 41 vCPU-hours."]}}